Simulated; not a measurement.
{"formula": "ZnHCl", "space_group": "P2_1/c", "property": "one free layer's structure and bands, and the energy to peel it off the crystal", "method": {"name": "r²SCAN+rVV10, with HSE06 for the gap that is marked so", "program": "dft", "known_error": "In our tests its exfoliation energies lay within the wide scatter of measurements for three crystals and 35% under the one measurement for a fourth, the gaps of 11 monolayers were on average a fifth narrower than tunnelling spectra give on a substrate (which itself narrows them), and the ionisation energies of three dichalcogenides were within 0.15 eV of the usual values on a substrate, so that with the narrow gaps their affinities came out 0.4 to 0.6 eV too large, while wide-gap BN's ionisation energy was 1.5 eV too small. Those tests were all without HSE06."}, "notes": ["X lies along the layer's a, and Y along its b.", "The layer's values leave out spin–orbit coupling.", "The shortest contact between the crystal's layers is H–Cl.", "The layer was relaxed with about 14 Å of vacuum between its images, keeping its symmetry, and wasn't tested for distortions or unstable vibrations. Its cell is converged to about 0.3% by its stress, with any steps made between relaxations in fixed cells.", "The space group and the ground state are the bulk crystal's, as are the sizes of the errors in the later notes, though their warnings about the method hold for the layer too.", "The remaining notes are on the crystal's structure and ground state.", "The gap in r²SCAN+rVV10 is typically 20 to 30% too narrow, by our tests."], "caution": "Some of these results are doubtful; see the notes after them.", "values": {"exfoliation_energy_meV_per_Å2": 13.4, "exfoliation_energy_meV_per_atom": 38, "layer_band_gap_eV": 4.55, "layer_gap_is_direct": false, "layer_least_direct_gap_eV": 4.71, "layer_valence_top_at": "Γ", "layer_conduction_bottom_at": "a point 0.4 of the way from Γ to X", "layer_band_gap_hse06_eV": 5.46, "layer_ionisation_energy_eV": 7.62, "layer_electron_affinity_eV": 3.07, "layer_magnetic_order": "none", "layer_thickness_between_outermost_nuclei_Å": 4.19, "layer_strain_when_freed_percent": {"least": -1.2, "greatest": -0.7}, "layer_spacing_in_the_crystal_Å": 6.12, "shortest_contact_between_layers_Å": 3.38}, "structure": {"free_layer": {"layer_group_in_its_standard_setting": "pbma", "cell": {"a": 4.729, "b": 7.152, "gamma": 90.0}, "columns": ["element", "x", "y", "height_Å"], "atoms": [["Zn", 0.6333, 0.75, -0.783], ["Zn", 0.8667, 0.25, -0.783], ["Zn", 0.1333, 0.75, 0.783], ["Zn", 0.3667, 0.25, 0.783], ["H", 0.2155, 0.25, -0.695], ["H", 0.2845, 0.75, -0.695], ["H", 0.7155, 0.25, 0.695], ["H", 0.7845, 0.75, 0.695], ["Cl", 0.75, 0.0, -2.097], ["Cl", 0.75, 0.5, -2.097], ["Cl", 0.25, 0.0, 2.097], ["Cl", 0.25, 0.5, 2.097]], "relaxed_in": "r²SCAN+rVV10"}, "bulk_crystal": {"cell": {"a": 6.371, "b": 4.763, "c": 7.242, "beta": 106.14}, "sites": [["Zn", "4e", 0.125, 0.1259, 0.2812], ["H", "4e", 0.1156, 0.7202, 0.7757], ["Cl", "4e", 0.333, 0.2446, 0.5831]], "relaxed_in": "r²SCAN+rVV10", "starting_structure": "a calculated one from the Alexandria database"}}, "ground_state": {"method": "r²SCAN+rVV10", "program": "dft", "energy_above_hull_meV_per_atom": 43, "magnetic_order": "none"}, "notes_on_the_results": {"notes": ["Where the edges lie is less sure than the gap, since other valleys may come close.", "In HSE06, by the DFT code, at the same positions and without spin–orbit coupling, the layer's gap is 5.46 eV, indirect by 0.18 eV. The crystal's gap in HSE06 is 5.13 eV.", "The remaining notes are on the crystal's structure and ground state.", "The crystal's relaxation moved far from the starting structure."]}, "run_times": {"this_property": ["r²SCAN+rVV10 single point, 6 runs (12 atoms): from 10 s (100 k-points) to 16 s (20 k-points, cell with vacuum) on 4 vCPUs (Intel Xeon), summing to 73 s.", "r²SCAN+rVV10 single point (12 atoms, 100 k-points): 8 s on 16 vCPUs (Intel Xeon).", "r²SCAN+rVV10 relaxation in a fixed cell, 5 runs (12 atoms): from 8 s (20 k-points, cell with vacuum, 5 steps) to 33 s (20 k-points, cell with vacuum, 4 steps) on 16 vCPUs (Intel Xeon), summing to 71 s.", "r²SCAN+rVV10 single point with band energies (12 atoms, 20 k-points, bands at 42 k-points, cell with vacuum): 40 s on 16 vCPUs (Intel Xeon).", "r²SCAN+rVV10 single point with band energies, 2 runs (12 atoms, 20 k-points, cell with vacuum): 16 s (bands at 11 k-points) and 16 s (bands at 6 k-points) on 4 vCPUs (Intel Xeon).", "HSE06 single point with band energies, 2 runs (12 atoms): 15 s (12 k-points, bands at 3 k-points, cell with vacuum) and 16 s (24 k-points, bands at 4 k-points) on 16 vCPUs (Intel Xeon).", "Together these used 47 vCPU-minutes."]}}